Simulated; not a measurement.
{"material": "Hf0.25Zr0.75O2 with Ti on 3.12% of the cation sites, stress-free", "wanted": "its permittivity, stiffness and piezoelectric constants", "series": ["Fluorite oxides with 1 Ti on cation sites, in a cell of 32 formula units, stress-free: the host changes", "Hf0.25Zr0.75O2 with 1 X on cation sites, in a cell of 32 formula units, stress-free: the element X changes", "Hf0.25Zr0.75O2 with n Ti on cation sites, in a cell of 32 formula units, stress-free: the number n changes"], "method": "Plane-wave PAW DFT in our DFT code, at 0 K, in a neutral periodic cell of 32 formula units, Zr24Hf7TiO64, with a smooth cutoff centred at 570 eV (510 in HSE06). Structures were searched with the learned potential PET-MAD, and relaxed on the forces of r²SCAN+rVV10. The cations are in one fixed quasi-random arrangement. The search for the tetragonal phase leans against forms in which Hf and Zr lose their eighth bond, so such a form can lie lower. The cell's edges are relaxed and its angles held, but for the monoclinic one. Values in r²SCAN, PBEsol, LDA and HSE06 are each relaxed again in that functional, on its own lattice. Gaps are between the last filled and the first empty level on four k-points that include Γ, after a search for lower electronic states. Optical permittivities and Born charges are by perturbation theory, on k-points that our DFT code refines. The ions' harmonic response, the stiffness and the Berry phases are by finite differences on the k-point (¼, ¼, ¼), and in HSE06 on those four points.", "definitions": "Permittivities are relative and at fixed strain, stiffnesses are at fixed field, and piezoelectric constants are the proper ones. All are those of one domain, with no part from moving walls, hopping defects or a change of phase. Axes 1, 2 and 3 are x, y and z, which lie along or near each cell's a, b and c. In the polar phase a is the long axis, and c points along the polarisation as counted from the fluorite structure. The tetragonal phase has a cell like the fluorite's, and its fourfold axis is that of its largest shift, which is usually a. d33f is along c, with the plane across it clamped. A mean is a third of the trace. The effective polar frequency is that at which one vibration with all the Born charges' strength would give the ions' part of the permittivity. The shifts are means along axis 3, for a field or a strain along it, and linearity is tested only there. Coordinations are Hoppe's effective ones.", "known_errors": ["Mean errors of r²SCAN+rVV10 against measurements at room temperature, with marks that were set beforehand: monoclinic and polar fluorites' static permittivity, 17% on 4 values (mark 25%); bulk yttria-stabilised zirconia's static permittivity, 21% on 4 values (mark 20%) and 44% on 1 change with doping, which misses; doped tetragonal and cubic films' static permittivity, 41% on 6 values (mark 25%), which misses; yttria-stabilised zirconia's optical permittivity, 9% on 1 value (mark 10%).", "For HfO2 and its alloys alone, the sizes were off by these amounts: static permittivity −31 to +145% (8 values).", "For ZrO2 and its alloys alone, the sizes were off by these amounts: static permittivity −11 to +27% (6 values); optical permittivity +9% (1 value).", "Laboratories differ by up to about half on these permittivities. Stiffnesses, piezoelectric constants, strained films and uncompensated vacancies weren't checked against measurements.", "Against denser k-meshes, in one or two doped cells, the semilocal permittivities, stiffnesses and e33 moved by 0.2% at most, and the shears' e by under 2%, but the one k-point splits tetragonal HfO2's two equal principal values by up to 6%.", "In 16 polar cells VASP, along our DFT code's patterns of shifts, differed on average by 2.9% in the ions' part of ε33, 3.7% in e33 and 0.6% in C33.", "In 3 doped hafnias, the standard deviation between two or three quasi-random arrangements was 0 to 2% in the monoclinic phase's mean static permittivity, 1 to 5% in the polar one's, 18 to 39% in the tetragonal one's and 7 to 43% in e33.", "In 5 doped zirconias, the standard deviation between two or three quasi-random arrangements was 0 to 1% in the monoclinic phase's mean static permittivity, 1 to 10% in the polar one's, 2 to 7% in the tetragonal one's and 3 to 32% in e33."], "phases": {"polar orthorhombic (Pca2₁)": {"mean_static_permittivity": {"r²SCAN+rVV10": 25.3, "r²SCAN": 26.2, "PBEsol": 26.6, "LDA": 24.7, "HSE06": 25.0}, "static_permittivity_11_22_33": {"r²SCAN+rVV10": [21.6, 27.3, 26.9], "r²SCAN": [22.1, 28.5, 28.1], "PBEsol": [23.0, 29.4, 27.5], "LDA": [21.5, 27.2, 25.3], "HSE06": [21.1, 27.0, 26.9]}, "mean_optical_permittivity": {"r²SCAN+rVV10": 5.05, "r²SCAN": 5.02, "PBEsol": 5.5, "LDA": 5.5, "HSE06": 4.66}, "e33_C_per_m2": {"r²SCAN+rVV10": -1.76, "r²SCAN": -1.69, "PBEsol": -1.64, "LDA": -1.75, "HSE06": -1.59}, "e31_C_per_m2": {"r²SCAN+rVV10": -2.09, "r²SCAN": -2.52, "PBEsol": -1.95, "LDA": -1.43, "HSE06": -2.5}, "e32_C_per_m2": {"r²SCAN+rVV10": -2.03, "r²SCAN": -2.11, "PBEsol": -1.9, "LDA": -1.74, "HSE06": -1.96}, "e15_C_per_m2": {"r²SCAN+rVV10": -0.35, "r²SCAN": -0.44, "PBEsol": -0.35, "LDA": -0.24, "HSE06": -0.44}, "e24_C_per_m2": {"r²SCAN+rVV10": 0.7, "r²SCAN": 0.67, "PBEsol": 0.76, "LDA": 0.79, "HSE06": 0.58}, "d33_pm_per_V": {"r²SCAN+rVV10": -2.7, "r²SCAN": -2.2, "PBEsol": -2.5, "LDA": -3.2, "HSE06": -2.0}, "d31_pm_per_V": {"r²SCAN+rVV10": -4.0, "r²SCAN": -6.3, "PBEsol": -3.7, "LDA": -1.5, "HSE06": -6.6}, "d32_pm_per_V": {"r²SCAN+rVV10": -3.0, "r²SCAN": -3.0, "PBEsol": -2.9, "LDA": -2.7, "HSE06": -2.5}, "d15_pm_per_V": {"r²SCAN+rVV10": -4.1, "r²SCAN": -5.7, "PBEsol": -4.3, "LDA": -2.6, "HSE06": -5.8}, "d24_pm_per_V": {"r²SCAN+rVV10": 7.9, "r²SCAN": 7.7, "PBEsol": 9.2, "LDA": 9.0, "HSE06": 6.5}, "d33f_pm_per_V": {"r²SCAN+rVV10": -4.7, "r²SCAN": -4.52, "PBEsol": -4.51, "LDA": -4.65, "HSE06": -4.11}, "C11_C22_C33_GPa": {"r²SCAN+rVV10": [361, 388, 377], "r²SCAN": [325, 383, 379], "PBEsol": [352, 375, 365], "LDA": [400, 397, 378], "HSE06": [321, 397, 392]}, "C23_C13_C12_GPa": {"r²SCAN+rVV10": [122, 101, 136], "r²SCAN": [119, 87, 119], "PBEsol": [122, 103, 136], "LDA": [132, 125, 162], "HSE06": [123, 84, 117]}, "C44_C55_C66_GPa": {"r²SCAN+rVV10": [89, 87, 128], "r²SCAN": [86, 78, 121], "PBEsol": [82, 82, 121], "LDA": [88, 93, 133], "HSE06": [89, 77, 121]}, "Hill_bulk_and_shear_moduli_GPa": {"r²SCAN+rVV10": [204, 110], "r²SCAN": [191, 105], "PBEsol": [201, 104], "LDA": [223, 111], "HSE06": [193, 107]}, "gap_eV": {"r²SCAN+rVV10": 3.42, "r²SCAN": 3.42, "PBEsol": 3.03, "LDA": 3.06, "HSE06": 4.8}, "lattice_constants_A": {"r²SCAN+rVV10": [5.258, 5.041, 5.067], "r²SCAN": [5.276, 5.052, 5.082], "PBEsol": [5.246, 5.033, 5.057], "LDA": [5.2, 4.997, 5.015], "HSE06": [5.265, 5.042, 5.072]}, "what_explains_them_in_r²SCAN+rVV10": {"volume_per_cation_site_A3": 33.57, "density_g_per_cm3": 6.972, "by_element": {"Ti": {"coordination": 5.9, "bond_A": 2.015, "bader_charge_e": 2.36, "mean_born_charge_e": 5.25, "shift_against_O_pm_per_MV_per_cm": 1.29, "shift_against_O_pm_per_percent_of_strain": -2.01}, "Zr": {"coordination": 6.7, "bond_A": 2.145, "bader_charge_e": 2.69, "mean_born_charge_e": 5.37, "shift_against_O_pm_per_MV_per_cm": 0.89, "shift_against_O_pm_per_percent_of_strain": -1.25}, "Hf": {"coordination": 6.8, "bond_A": 2.132, "bader_charge_e": 2.73, "mean_born_charge_e": 5.28, "shift_against_O_pm_per_MV_per_cm": 0.78, "shift_against_O_pm_per_percent_of_strain": -1.07}, "O": {"coordination": 3.4, "bond_A": 2.135, "bader_charge_e": -1.34, "mean_born_charge_e": -2.67}}, "largest_shear_stress_that_the_held_shape_leaves_GPa": 0.2, "anions'_mean_polar_shift_A": 0.285, "effective_polar_frequency_per_cm": 302, "ions'_part_of_the_permittivity_33": {"linear": 21.9, "between fields of ±1 MV/cm": 21.9}, "with_the_ions_clamped": {"e33_C_per_m2": 0.66, "C33_GPa": 431}, "ions'_part_of_e33_C_per_m2": {"linear": -2.42, "between strains of ±0.5%": -2.42}}}, "tetragonal (P4₂/nmc)": {"mean_static_permittivity": {"r²SCAN+rVV10": 52.3, "r²SCAN": 62.5, "PBEsol": 55.2, "LDA": 42.6, "HSE06": 55.1}, "static_permittivity's_principal_values": {"r²SCAN+rVV10": [18.3, 68.8, 69.8], "r²SCAN": [18.1, 84.0, 85.4], "PBEsol": [19.7, 72.7, 73.4], "LDA": [20.5, 53.5, 53.8], "HSE06": [18.5, 71.9, 75.0]}, "mean_optical_permittivity": {"r²SCAN+rVV10": 5.06, "r²SCAN": 5.03, "PBEsol": 5.53, "LDA": 5.55, "HSE06": 4.7}, "Hill_bulk_and_shear_moduli_GPa": {"r²SCAN+rVV10": [194, 66]}, "gap_eV": {"r²SCAN+rVV10": 3.92, "r²SCAN": 3.93, "PBEsol": 3.5, "LDA": 3.51, "HSE06": 5.31}, "lattice_constants_A": {"r²SCAN+rVV10": [5.195, 5.069, 5.068], "r²SCAN": [5.221, 5.079, 5.079], "PBEsol": [5.175, 5.059, 5.059], "LDA": [5.104, 5.021, 5.021], "HSE06": [5.199, 5.066, 5.066]}, "share_of_Hf_and_Zr_with_eight_bonds_of_those_that_vacancies_allow": {"r²SCAN+rVV10": 1.0, "r²SCAN": 1.0, "PBEsol": 1.0, "LDA": 1.0, "HSE06": 1.0}, "what_explains_them_in_r²SCAN+rVV10": {"volume_per_cation_site_A3": 33.36, "density_g_per_cm3": 7.015, "by_element": {"Ti": {"coordination": 4.1, "bond_A": 1.881, "bader_charge_e": 2.32, "mean_born_charge_e": 5.01, "shift_against_O_pm_per_MV_per_cm": 2.71}, "Zr": {"coordination": 6.6, "bond_A": 2.151, "bader_charge_e": 2.7, "mean_born_charge_e": 5.43, "shift_against_O_pm_per_MV_per_cm": 2.49}, "Hf": {"coordination": 6.7, "bond_A": 2.143, "bader_charge_e": 2.74, "mean_born_charge_e": 5.37, "shift_against_O_pm_per_MV_per_cm": 2.75}, "O": {"coordination": 3.2, "bond_A": 2.138, "bader_charge_e": -1.35, "mean_born_charge_e": -2.7}}, "anions'_mean_tetragonal_shift_along_a_b_c_A": [0.27, 0.03, 0.03], "effective_polar_frequency_per_cm": 199, "ions'_part_of_the_permittivity_33": {"linear": 63.9, "between fields of ±1 MV/cm": 63.8}}}, "monoclinic (P2₁/c)": {"mean_static_permittivity": {"r²SCAN+rVV10": 19.9, "r²SCAN": 20.2, "PBEsol": 20.7, "LDA": 19.6, "HSE06": 19.5}, "static_permittivity's_principal_values": {"r²SCAN+rVV10": [16.0, 20.9, 22.8], "r²SCAN": [16.4, 21.1, 23.2], "PBEsol": [16.7, 21.6, 23.8], "LDA": [15.8, 20.5, 22.6], "HSE06": [16.1, 20.0, 22.4]}, "mean_optical_permittivity": {"r²SCAN+rVV10": 4.88, "r²SCAN": 4.84, "PBEsol": 5.29, "LDA": 5.3, "HSE06": 4.5}, "Hill_bulk_and_shear_moduli_GPa": {"r²SCAN+rVV10": [172, 94]}, "gap_eV": {"r²SCAN+rVV10": 3.42, "r²SCAN": 3.39, "PBEsol": 3.01, "LDA": 3.05, "HSE06": 4.73}, "lattice_constants_A": {"r²SCAN+rVV10": [5.278, 5.11, 5.211], "r²SCAN": [5.318, 5.135, 5.205], "PBEsol": [5.284, 5.111, 5.194], "LDA": [5.228, 5.067, 5.163], "HSE06": [5.314, 5.135, 5.181]}, "what_explains_them_in_r²SCAN+rVV10": {"angles_deg": [90.0, 90.0, 99.2], "volume_per_cation_site_A3": 34.69, "density_g_per_cm3": 6.748, "by_element": {"Ti": {"coordination": 5.8, "bond_A": 2.015, "bader_charge_e": 2.35, "mean_born_charge_e": 5.16, "shift_against_O_pm_per_MV_per_cm": 0.96}, "Zr": {"coordination": 6.7, "bond_A": 2.14, "bader_charge_e": 2.68, "mean_born_charge_e": 5.29, "shift_against_O_pm_per_MV_per_cm": 0.56}, "Hf": {"coordination": 6.8, "bond_A": 2.129, "bader_charge_e": 2.72, "mean_born_charge_e": 5.22, "shift_against_O_pm_per_MV_per_cm": 0.52}, "O": {"coordination": 3.4, "bond_A": 2.134, "bader_charge_e": -1.34, "mean_born_charge_e": -2.64}}, "largest_shear_stress_that_the_held_shape_leaves_GPa": 0.2, "effective_polar_frequency_per_cm": 345, "ions'_part_of_the_permittivity_33": {"linear": 15.9, "between fields of ±1 MV/cm": 15.9}}}}, "changes": {"from": "Hf0.25Zr0.75O2, stress-free", "the polar phase's mean static permittivity": {"r²SCAN+rVV10": 1.4, "r²SCAN": 1.5, "PBEsol": 1.3, "LDA": 1.1, "HSE06": 1.3, "methods_agree_on_the_sign": "yes"}, "the polar phase's e33, in C/m²": {"r²SCAN+rVV10": -0.17, "r²SCAN": -0.26, "PBEsol": -0.14, "LDA": -0.06, "HSE06": -0.21, "methods_agree_on_the_sign": "yes"}, "the polar phase's d33 with its plane clamped, in pm/V": {"r²SCAN+rVV10": -0.55, "r²SCAN": -0.83, "PBEsol": -0.46, "LDA": -0.2, "HSE06": -0.68, "methods_agree_on_the_sign": "yes"}, "the tetragonal phase's mean static permittivity": {"r²SCAN+rVV10": -1.2, "r²SCAN": -2.7, "PBEsol": -1.4, "LDA": -0.2, "HSE06": -1.8, "methods_agree_on_the_sign": "too close to tell"}, "the monoclinic phase's mean static permittivity": {"r²SCAN+rVV10": 0.8, "r²SCAN": 0.7, "PBEsol": 0.7, "LDA": 0.6, "HSE06": 0.8, "methods_agree_on_the_sign": "yes"}}, "r²SCAN+rVV10_structure_of_the_polar_phase": {"cell_A": [[10.515, 0.0, 0.0], [0.0, 10.082, 0.0], [0.0, 0.0, 10.133]], "fractional_positions": {"Ti": "0.9801 0.9962 0.9975", "Zr": "0.9843 0.9908 0.5008; 0.0146 0.7619 0.7547; 0.9850 0.4908 0.0001; 0.9854 0.4930 0.4990; 0.0144 0.2578 0.7496; 0.0151 0.2560 0.2505; 0.7657 0.9913 0.7517; 0.7680 0.9912 0.2476; 0.7363 0.7583 0.9993; 0.7342 0.7588 0.5000; 0.7651 0.4917 0.7495; 0.7661 0.4913 0.2505; 0.7348 0.2582 0.9998; 0.4851 0.9898 0.0012; 0.4848 0.9905 0.5001; 0.4844 0.4917 0.4996; 0.5153 0.2588 0.7496; 0.5157 0.2580 0.2503; 0.2650 0.9911 0.7521; 0.2338 0.7585 0.5016; 0.2645 0.4932 0.7507; 0.2650 0.4915 0.2481; 0.2357 0.2549 0.9976; 0.2346 0.2578 0.4997", "Hf": "0.0176 0.7611 0.2483; 0.7346 0.2587 0.4997; 0.5154 0.7587 0.7504; 0.5166 0.7576 0.2496; 0.4837 0.4918 0.9999; 0.2660 0.9887 0.2506; 0.2330 0.7605 0.0021", "O": "0.8660 0.8573 0.8751; 0.8830 0.8556 0.6245; 0.8671 0.8535 0.3717; 0.8921 0.8615 0.1197; 0.9331 0.5908 0.8204; 0.8155 0.5892 0.5676; 0.9342 0.5904 0.3172; 0.8170 0.5900 0.0696; 0.8657 0.3556 0.8735; 0.8836 0.3556 0.6232; 0.8664 0.3541 0.3741; 0.8846 0.3531 0.1233; 0.9366 0.0876 0.8268; 0.8176 0.0918 0.5723; 0.9336 0.0890 0.3209; 0.8194 0.0862 0.0637; 0.6150 0.8937 0.8746; 0.6333 0.8941 0.6255; 0.6165 0.8933 0.3739; 0.6358 0.8915 0.1249; 0.6836 0.6615 0.8180; 0.5653 0.6604 0.5708; 0.6822 0.6590 0.3195; 0.5662 0.6591 0.0697; 0.6153 0.3949 0.8749; 0.6345 0.3933 0.6240; 0.6168 0.3929 0.3751; 0.6338 0.3945 0.1239; 0.6843 0.1609 0.8185; 0.5671 0.1605 0.5674; 0.6861 0.1596 0.3190; 0.5684 0.1579 0.0702; 0.3651 0.8543 0.8758; 0.3838 0.8548 0.6262; 0.3668 0.8540 0.3745; 0.3850 0.8540 0.1255; 0.4344 0.5899 0.8192; 0.3157 0.5894 0.5693; 0.4333 0.5897 0.3181; 0.3159 0.5894 0.0673; 0.3657 0.3565 0.8748; 0.3837 0.3558 0.6243; 0.3657 0.3556 0.3736; 0.3854 0.3553 0.1232; 0.4340 0.0899 0.8208; 0.3164 0.0887 0.5692; 0.4340 0.0885 0.3182; 0.3159 0.0880 0.0703; 0.1114 0.8995 0.8835; 0.1330 0.8946 0.6284; 0.1171 0.8943 0.3763; 0.1376 0.8904 0.1288; 0.1833 0.6635 0.8213; 0.0658 0.6607 0.5717; 0.1826 0.6592 0.3205; 0.0683 0.6572 0.0720; 0.1152 0.3941 0.8735; 0.1339 0.3942 0.6238; 0.1157 0.3927 0.3730; 0.1341 0.3857 0.1226; 0.1858 0.1629 0.8150; 0.0662 0.1596 0.5688; 0.1835 0.1579 0.3169; 0.0625 0.1447 0.0631"}}, "run_times": ["one phase's search with PET-MAD, and its r²SCAN+rVV10 relaxations in our DFT code, 6 runs (96 atoms): 193 to 380 s each on 8 vCPUs (AMD EPYC, Intel Xeon).", "r²SCAN+rVV10 relaxations and responses to fields and strains, for 3 phases, in our DFT code (96 atoms): 5,350 s on 16 vCPUs (Intel Xeon).", "the phases relaxed again in r²SCAN, in our DFT code, with steps from PET-MAD (96 atoms): 249 s on 8 vCPUs (Intel Xeon).", "r²SCAN relaxations and responses to fields and strains, for 3 phases, in our DFT code (96 atoms): 2,253 s on 16 vCPUs (Intel Xeon).", "the phases relaxed again in PBEsol, in our DFT code, with steps from PET-MAD (96 atoms): 271 s on 8 vCPUs (Intel Xeon).", "PBEsol relaxations and responses to fields and strains, for 3 phases, in our DFT code (96 atoms): 5,270 s on 16 vCPUs (Intel Xeon).", "the phases relaxed again in LDA, in our DFT code, with steps from PET-MAD (96 atoms): 231 s on 8 vCPUs (Intel Xeon).", "LDA relaxations and responses to fields and strains, for 3 phases, in our DFT code (96 atoms): 1,176 s on 16 vCPUs (AMD EPYC).", "HSE06 relaxations and responses to fields and strains, for 3 phases, in our DFT code (96 atoms): 389 s on one H100."]}